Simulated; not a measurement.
{"material": "amorphous Al₆₁Nb₃₉ oxide", "nominal_atomic_percent": {"Al": 21.11, "Nb": 13.49, "O": 65.4}, "how_its_cells_were_made": "The learned potential PET-MAD-S 1.6 cooled 6 melts of about 99 atoms (starting temperature 3200 to 3800 K) at 71 to 84 K/ps, with its pressure corrected to DFT's, to 45% of their starting temperature, and then to 300 K in a few ps. VASP, in r²SCAN+rVV10 without spin, then relaxed each glass's atoms and volume at 0 K. Springs kept the hot anions from pairing. So fast a quench leaves more disorder than a real glass has, and the composition may really crystallise or unmix.", "cell": "Number 1 of 6. One cell's values scatter about the glass's.", "atoms_in_the_cell": {"Al": 21, "Nb": 13, "O": 64}, "structure": {"method": "A learned potential's quench, last relaxed in r²SCAN+rVV10 by our DFT code.", "cubic_cell_side_angstrom": 10.61, "positions_angstrom": {"Al": [[6.55, 10.16, 9.21], [10.0, 9.97, 5.17], [3.91, 9.3, 3.68], [3.74, 6.52, 5.05], [1.28, 8.11, 3.66], [10.47, 5.4, 0.76], [3.85, 5.93, 8.31], [3.31, 3.72, 10.03], [7.37, 4.42, 6.67], [8.83, 0.41, 10.2], [4.14, 8.49, 8.66], [8.67, 9.34, 7.29], [1.24, 7.41, 9.47], [8.68, 3.47, 9.46], [1.57, 2.84, 1.54], [5.17, 8.28, 0.96], [6.27, 7.26, 6.58], [3.76, 1.18, 2.24], [0.38, 7.3, 6.59], [9.88, 1.57, 2.94], [0.63, 2.22, 9.23]], "Nb": [[3.09, 2.02, 4.95], [9.21, 8.17, 1.14], [1.68, 4.39, 6.92], [4.92, 2.19, 7.71], [2.68, 5.89, 1.85], [6.79, 0.39, 2.11], [6.34, 5.24, 0.28], [1.66, 10.27, 7.46], [6.24, 10.39, 5.74], [5.67, 4.62, 3.94], [9.07, 6.16, 8.49], [0.07, 4.75, 3.99], [1.24, 10.1, 1.22]], "O": [[2.24, 9.3, 2.72], [2.76, 0.57, 0.96], [3.82, 5.54, 3.55], [0.41, 1.5, 1.58], [8.68, 4.15, 7.82], [8.31, 1.41, 2.16], [6.35, 7.02, 0.9], [7.14, 4.14, 4.97], [0.64, 3.12, 7.73], [6.8, 8.88, 7.13], [0.02, 8.48, 2.29], [1.77, 3.56, 5.11], [1.36, 6.37, 3.2], [2.97, 8.0, 4.57], [1.59, 8.92, 10.5], [6.14, 4.61, 2.14], [2.6, 2.39, 2.94], [0.61, 4.32, 1.97], [4.8, 5.1, 9.81], [3.73, 0.46, 3.85], [9.96, 3.03, 3.91], [5.01, 7.18, 7.79], [10.41, 0.19, 3.78], [1.3, 8.38, 7.71], [0.28, 8.38, 5.1], [1.28, 0.63, 8.95], [9.36, 7.7, 7.25], [4.79, 1.13, 5.97], [6.2, 0.68, 7.88], [7.25, 3.66, 10.39], [5.29, 9.07, 9.91], [3.31, 2.87, 6.8], [5.99, 3.65, 7.44], [9.16, 6.34, 1.47], [2.01, 0.69, 5.88], [5.53, 6.34, 5.19], [4.66, 3.17, 4.38], [5.22, 9.06, 5.05], [7.61, 6.13, 9.59], [8.31, 9.91, 8.9], [10.31, 10.25, 6.91], [3.74, 7.25, 1.32], [6.64, 0.46, 4.04], [7.54, 6.13, 6.98], [5.39, 1.56, 1.81], [5.08, 9.44, 2.27], [7.75, 9.14, 1.8], [4.25, 2.35, 9.41], [3.03, 7.24, 9.18], [7.1, 0.45, 0.04], [9.83, 4.68, 9.94], [9.93, 7.48, 9.87], [1.37, 6.25, 0.38], [2.73, 4.59, 8.61], [9.93, 10.02, 0.46], [3.51, 9.87, 7.83], [3.19, 5.78, 6.55], [1.69, 2.95, 10.38], [9.51, 1.93, 9.61], [9.25, 5.69, 4.03], [0.61, 5.67, 5.75], [3.23, 4.21, 1.16], [0.55, 6.07, 8.1], [8.27, 10.0, 5.64]]}}, "density": {"method": "The volume that VASP's r²SCAN+rVV10 gave after the learned potential's quench.", "known_error": "It was 4% from the measured density (root mean square) in 45 oxide glasses and dense films.", "g_per_cm3": 3.89}, "thermal_conductivity": {"method": "Calculated by the harmonic theory of Allen and Feldman, in r²SCAN+rVV10 without spin, by our plane-wave PAW DFT code. That relaxed the cell's atoms again at its volume, to 0.003 eV/Å, and found its force constants by perturbation theory, at 500 eV and Γ. They were interpolated to 4×4×4 wavevectors, with the long-ranged forces of the Born charges. A mode's diffusivity sums its couplings to the others by the heat flux, and we gave that sum's delta function a Gaussian's standard deviation of 1.3 meV, which is four spacings of the lower half of the modes. The modes have Bose–Einstein statistics, and the structure is frozen at every temperature. Anharmonicity, the long free paths of sound waves, any electrons' heat and a film's interfaces are left out.", "known_error": "It usually reads low, and it failed its check on films. For about 55 bulk oxide glasses at room temperature, it gave a median 0.8 of the measured value, and 0.65 to 1.1 for eight in ten. About a quarter of those were measured as diffusivities, which we multiplied by our own heat capacities. For 19 oxide and nitride films the median was 0.8 too, but that range was 0.5 to 1.6, and it predicted the changes between one laboratory's films no better than assuming none. In–Zn and In–Ga–Zn oxides read 0.45 to 0.75, and no oxide of Hf or Zr could be checked. Other temperatures are nearly unchecked, and the cold values can be much lower still, as Si₃N₄'s was at 100 K.", "cautions": ["Some of these results are doubtful; see the notes after them."], "at_300_k_w_per_m_k": 1.08, "along_x_y_and_z_at_300_k_w_per_m_k": [1.04, 0.978, 1.22], "by_temperature_w_per_m_k": {"100 K": 0.495, "150 K": 0.717, "200 K": 0.877, "250 K": 0.993, "300 K": 1.08, "400 K": 1.19, "500 K": 1.26, "600 K": 1.3}, "notes_on_the_results": {"cautions": ["In this cell, some interpolated modes away from Γ are imaginary, and are left out.", "In this cell, halving or doubling the Gaussian changes the value at 100 K by 10%."]}}, "dielectric_response": {"method": "Perturbation theory in r²SCAN+rVV10 by our DFT code, on a shifted 2×2×2 mesh, with the ions' part from the harmonic modes at Γ. One soft mode can dominate that part in a cell.", "known_error": "These weren't themselves checked against measurements. In 356 oxide cells both constants were a median 2% above those of a method in VASP, whose static constant erred by about 25% against measured oxides. That one was 1.6 to 1.8 times too high for five of nine films with much La or Zr, and only 0.4 to 0.6 of the four highest measured constants, those of Nb₂O₅, SrTa₂O₆, LaLuO₃ and a bismuth borate.", "electronic_dielectric_constant": 3.67, "static_dielectric_constant": 13.9, "mean_born_charges_e": {"Al": 3.05, "Nb": 5.41, "O": -2.1}}, "run_times": ["r²SCAN+rVV10 relaxation, perturbation theory with a field and Allen–Feldman sums in our DFT code (98 atoms): 406 s on 16 vCPUs (AMD EPYC)."]}